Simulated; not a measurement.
{"formula": "FeIrBr6", "space_group": "P-31c", "property": "magnetic ordering temperature, exchange couplings and magnons", "method": {"name": "r²SCAN+U+rVV10 (U = 2.5 eV on Fe) fit to collinear orders' energies, with a classical Monte Carlo", "program": "The DFT code and UppASD 6.0.2", "known_error": "On oxides and fluorides with a U it was mostly too low, and came within a quarter of the measured ordering temperature for 7 of 9 in our first test but only 1 of 11 in a second, where it gave 0.1 to 2 times the measured one, and it was far too high for a ferromagnetic iodide."}, "notes": ["These values belong to the calculated collinear order, which may well not be the real one, and another order would have others.", "The couplings are from the energies of collinear orders, with the relaxed crystal held. 10 runs were made, in cells of up to 32 atoms. The k-meshes have 12 to 32 points.", "The model leaves out anisotropy, which can hold a collinear order against a small gain.", "The Curie–Weiss temperature is much rougher than an ordering temperature, and can have the wrong sign where couplings compete.", "A coupling's neighbours are the number of such pairs that an atom of its first site has, on average.", "With the same couplings, quantum spins S would have mean-field and Curie–Weiss temperatures (S + 1)/S times as large as these classical ones.", "With a U the couplings and magnons may still be too strong. Classical spins order too low, which can hide that in the temperature.", "The values leave out spin–orbit coupling.", "The remaining notes are on the crystal's structure and ground state.", "In our tests on five chlorides and bromides, the gap in r²SCAN with a U was up to 1.5 eV too narrow.", "With spin–orbit coupling a gap in r²SCAN+U+rVV10 is usually too narrow, so it needn't be nearer the real one than the gap without.", "r²SCAN+U+rVV10 can choose the wrong magnetic order, or give one to a crystal that really has none."], "caution": "Some of these results are doubtful; see the notes after them.", "values": {"neel_temperature_K": null, "mean_field_temperature_K": null, "curie_weiss_temperature_K": -46, "model_keeps_the_order": false, "magnon_bandwidth_meV": null, "mean_spins_with_what_they_induce_μB": {"Fe": 5.0}, "chief_couplings": [{"pair": "Fe–Fe", "distance_Å": 6.04, "neighbours": 2, "spins": "opposed", "J_meV": -0.39}, {"pair": "Fe–Fe", "distance_Å": 6.37, "neighbours": 6, "spins": "parallel", "J_meV": -0.42}, {"pair": "Fe–Fe", "distance_Å": 8.78, "neighbours": 6, "spins": "opposed", "J_meV": -1.41}]}, "structure": {"cell": {"a": 6.374, "c": 12.084}, "sites": [["Fe", "2a", 0, 0, 0.25], ["Ir", "2c", "1/3", "2/3", 0.25], ["Br", "12i", 0.0205, 0.3412, 0.1313]], "relaxed_in": "r²SCAN+U+rVV10 (U = 2.5 eV on Fe)", "starting_structure": "a calculated one, made by putting other elements into a structure from the Materials Project or the Crystallography Open Database and relaxing it with the learned potential PET-OMat"}, "ground_state": {"method": "r²SCAN+U+rVV10", "program": "dft", "energy_above_hull_meV_per_atom": 0, "magnetic_order": "antiferromagnetic"}, "notes_on_the_results": {"notes": ["They are fitted to E = −Σ J e·e over pairs of unit vectors, so a positive J favours parallel spins. There are 3 couplings, out to 8.8 Å, which take in those of longer bonds. The fit has no separate term for one bond within that reach, at 8.78 Å, so its coupling is either missing or taken in by others. The fit misses the energies by 0.03 meV per spin, where those energies span 9.3 meV per spin.", "All of one atom's couplings add up to: Fe +6.72 meV. In such a sum each counts as positive where it favours this order. In the model, parallel spins lie 9.2 meV per spin above this order, with the structure held.", "Cooled in UppASD, the model ends in a spiral or canted state, 1.3 meV per spin below this order. That gain is 28.0% of the cooled state's energy. In that state the Fe–Fe pairs at 6.04 Å that are opposed in this order have a mean cosine of +0.50, and the Fe–Fe pairs at 6.37 Å that are parallel in this order have a mean cosine of −0.50.", "In a classical Monte Carlo (UppASD) the cooled state orders at 28 K, against 36 K in mean field. Since that state isn't the collinear order that was calculated, neither of its temperatures is given as a value. The order's stiffness depends on distant couplings, which stand in for all longer ones, so the Monte Carlo's figure is rough."]}, "run_times": {"this_property": ["r²SCAN+U+rVV10 single point, 2 runs (16 atoms, 32 k-points, spin-polarised): 19 to 20 s each on 4 vCPUs (Intel Xeon).", "r²SCAN+U+rVV10 single point, 8 runs (32 atoms, spin-polarised): from 12 s (16 k-points) to 32 s (12 k-points) on 16 vCPUs (Intel Xeon), summing to 2.7 min.", "UppASD, classical Heisenberg Monte Carlo temperature scan with the model's ground state (2 spins and 14 couplings per cell, supercells of some thousands of spins): 17 s on 16 vCPUs (Intel Xeon).", "Together these used 51 vCPU-minutes."]}}